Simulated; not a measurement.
{"formula": "HfPd5Pt6", "space_group": "P2/m", "property": "plasma frequency and Fermi velocity", "method": {"name": "r²SCAN", "program": "The DFT code and BoltzTraP2 26.3.1", "known_error": "In our tests on 28 metals, its plasma frequencies missed the measured ones by 13% in the median and were mostly too high, most of all in the magnets Fe and FeSn, at 1.7 and 2.6 times the measured."}, "notes": ["The sums over the Fermi surface are at 300 K, without spin–orbit coupling. The plasma frequency is Drude's, unscreened. All electrons are taken to have one mean free path λ, which isn't calculated. Correlations that make electrons heavier are left out."], "caution": "Some of these results are doubtful; see the notes after them.", "values": {"plasma_frequency_eV": 4.7, "rms_fermi_velocity_1e5_m_per_s": 3.31, "resistivity_times_mean_free_path_1e-16_ohm_m2": 8.73, "lowest_plasma_frequency_eV": 4.12, "highest_plasma_frequency_eV": 5.24, "resistivity_times_mean_free_path_along_best_axis_1e-16_ohm_m2": 7.43, "resistivity_times_mean_free_path_along_worst_axis_1e-16_ohm_m2": 10.3}, "structure": {"cell": {"a": 4.858, "b": 5.575, "c": 6.829, "beta": 91}, "sites": [["Hf", "1a", 0, 0, 0], ["Pd", "1b", 0, 0.5, 0], ["Pd", "2m", 0.3336, 0, 0.3319], ["Pd", "2n", 0.3368, 0.5, 0.3302], ["Pt", "2j", 0.5, 0.2505, 0], ["Pt", "4o", 0.1643, 0.2502, 0.6674]], "relaxed_in": "r²SCAN", "starting_structure": "a calculated one from the Alexandria database"}, "ground_state": {"method": "r²SCAN", "program": "dft", "energy_above_hull_meV_per_atom": 11, "magnetic_order": "none"}, "notes_on_the_results": {"notes": ["The plasma frequency is 5.24 eV at 15° from [101], 4.66 along b and 4.12 at 5° from [10−1], with a root mean square of 4.70. On their own k-mesh, these sums have 1.19 states per eV and atom at the Fermi level.", "The resistivity times λ is 7.43 × 10⁻¹⁶ Ω m² at 13° from [101], 8.96 along b and 10.3 at 6° from [10−1], with a harmonic mean of 8.73.", "A check of the slopes at some points suggests that the interpolation makes the plasma frequency about 6% too low."]}, "run_times": {"this_property": ["r²SCAN single point with band energies, 40 runs (12 atoms, 240 k-points): from 16 s (bands at 124 k-points) to 45 s (bands at 686 k-points) on 16 vCPUs, summing to 20 min.", "BoltzTraP2, band interpolation and Boltzmann transport, 4 runs (12 atoms, 14 bands): from 7 s (124 irreducible k-points) to 35 s (2,270 irreducible k-points) on 4 vCPUs (AMD EPYC), summing to 62 s.", "BoltzTraP2, band interpolation and Boltzmann transport, 2 runs (12 atoms, 14 bands): 1.9 min (6,168 irreducible k-points) and 9.1 min (12,990 irreducible k-points) on 32 vCPUs (Intel Xeon).", "Together these used 11 vCPU-hours."]}}